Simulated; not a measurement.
{"series": "Core levels after a step on hydroxylated anatase TiO₂(001), with 4.7 terminal OH per nm²: TiL₄ binds at O–H and loses L as HL", "what_changes": "the ligand L", "about": "These values are gathered from the members' own records, and the series may have further members that aren't given here. A pair of members is compared in the methods that have both. The methods disagree on it if two put it in opposite orders, each by more than any stated margin, and it's otherwise too close to tell if one is within that margin. Signs are counted likewise. A percentage is null where the mean size is within the margin. Agreement between methods doesn't show that they're right.", "quantities": [{"quantity": "Ti 2p3/2 binding energy from the clean face's vacuum level, in eV", "methods_and_checks": ["Plane-wave PAW DFT in VASP 6.6.1, as the difference of total energies with and without a core hole, corrected on a surface for the hole's periodic images. Each functional takes the same structure, which r²SCAN+rVV10 in our DFT code relaxed, mostly from a learned potential's proposal. Each element's binding energies are tied to one measured line, so the functionals' agreement on their size shows little, and it's their changes between members that test them. The runs have a frozen core, and on our test molecules r²SCAN's 2p shifts of Al, Si, P and S were on average 6 to 7% larger than all-electron PySCF's, by up to 0.6 eV, and some metals' were off by as large a share or more. A small shift whose initial- and final-state parts nearly cancel can be off by a larger one. A member with unlike atoms of an element gives the sort that its note names. Unless the quantity names an element, that atom can be of another element from one member to the next, as the one that binds comes first. Outside metals each face has its own zero, its vacuum level, so a change of binding energy between faces includes that of their potentials, and spectra wouldn't show it as it stands. Members can differ in their site and coverage, and their own records have the known errors."], "members": [{"member": "Br", "note": "2p3/2 of Ti in Br3Ti, bonded to 3 Br, and to 2 O of the surface; its own record has a doubt; its sort is unchecked against measurements", "r²SCAN": 463.02, "HSE06": 463.1, "PBEsol": 462.6}, {"member": "Cl", "note": "2p3/2 of Ti in Cl3Ti, bonded to 3 Cl, and to 2 O of the surface; its own record has a doubt; its sort is unchecked against measurements", "r²SCAN": 463.07, "HSE06": 463.19, "PBEsol": 462.65}, {"member": "F", "note": "2p3/2 of Ti in F3Ti, bonded to 3 F, and to 2 O of the surface; its own record has a doubt; its sort is unchecked against measurements. Its energy was slow to settle, probably as electrons drifted into a level that the hole pulls down, so every functional's value may include some or all of that transfer.", "HSE06": 464.44, "PBEsol": 463.67}, {"member": "I", "note": "", "r²SCAN": 462.35, "HSE06": 462.38, "PBEsol": 461.99}, {"member": "NEtMe", "note": "2p3/2 of Ti in C9H24N3Ti, bonded to 3 N, and to O of the surface; its sort is unchecked against measurements", "r²SCAN": 460.89, "HSE06": 460.86, "PBEsol": 460.6}, {"member": "NEt₂", "note": "2p3/2 of Ti in C12H30N3Ti, bonded to 3 N, and to O of the surface; its sort is unchecked against measurements", "r²SCAN": 460.78, "HSE06": 460.75, "PBEsol": 460.49}, {"member": "NMe₂", "note": "2p3/2 of Ti in C6H18N3Ti, bonded to 3 N, and to O of the surface; its sort is unchecked against measurements", "r²SCAN": 461.01, "HSE06": 460.99, "PBEsol": 460.72}, {"member": "OEt (monomer)", "note": "2p3/2 of Ti in C6H15O3Ti, bonded to 3 O, and to 2 O of the surface; its own record has a doubt; its sort is unchecked against measurements", "r²SCAN": 462.92, "HSE06": 463.12, "PBEsol": 462.53}, {"member": "OMe (monomer)", "note": "2p3/2 of Ti in C3H9O3Ti, bonded to 3 O, and to 2 O of the surface; its sort is unchecked against measurements", "r²SCAN": 463.07, "HSE06": 463.3, "PBEsol": 462.66}, {"member": "OiPr", "note": "2p3/2 of Ti in C9H21O3Ti, bonded to 3 O, and to 2 O of the surface; its sort is unchecked against measurements", "r²SCAN": 462.52, "HSE06": 462.72, "PBEsol": 462.16}]}, {"quantity": "shift from the substrate's own line, of a surface atom that the species has changed, in eV", "methods_and_checks": ["Plane-wave PAW DFT in VASP 6.6.1, as the difference of total energies with and without a core hole, corrected on a surface for the hole's periodic images. Each functional takes the same structure, which r²SCAN+rVV10 in our DFT code relaxed, mostly from a learned potential's proposal. Each element's binding energies are tied to one measured line, so the functionals' agreement on their size shows little, and it's their changes between members that test them. The runs have a frozen core, and on our test molecules r²SCAN's 2p shifts of Al, Si, P and S were on average 6 to 7% larger than all-electron PySCF's, by up to 0.6 eV, and some metals' were off by as large a share or more. A small shift whose initial- and final-state parts nearly cancel can be off by a larger one. A member with unlike atoms of an element gives the sort that its note names. Unless the quantity names an element, that atom can be of another element from one member to the next, as the one that binds comes first. Outside metals each face has its own zero, its vacuum level, so a change of binding energy between faces includes that of their potentials, and spectra wouldn't show it as it stands. Members can differ in their site and coverage, and their own records have the known errors."], "members": [{"member": "Br", "note": "1s of surface O bonded to Ti, and to Ti of the species; its own record has a doubt; its sort is unchecked against measurements", "r²SCAN": 0.12, "HSE06": 0.05, "PBEsol": 0.12}, {"member": "Cl", "note": "2p3/2 of surface Ti bonded to 5 O, and to Cl of the species; its own record has a doubt; its sort is unchecked against measurements. Its energy was slow to settle, probably as electrons drifted into a level that the hole pulls down, so every functional's value may include some or all of that transfer.", "HSE06": 0.0, "PBEsol": 0.02}, {"member": "F", "note": "1s of surface O bonded to Ti, and to Ti of the species; its sort is unchecked against measurements", "r²SCAN": 0.13, "HSE06": 0.06, "PBEsol": 0.14}, {"member": "I", "note": "1s of surface O bonded to Ti, and to Ti of the species; its own record has a doubt; its sort is unchecked against measurements", "r²SCAN": -0.1, "HSE06": -0.17, "PBEsol": -0.08}, {"member": "NEtMe", "note": "1s of surface O bonded to Ti, and to Ti of the species; its sort is unchecked against measurements", "r²SCAN": -0.08, "HSE06": -0.13, "PBEsol": -0.04}, {"member": "NEt₂", "note": "1s of surface O bonded to Ti, and to Ti of the species; its sort is unchecked against measurements", "r²SCAN": -0.12, "HSE06": -0.17, "PBEsol": -0.08}, {"member": "NMe₂", "note": "1s of surface O bonded to Ti, and to Ti of the species; its sort is unchecked against measurements", "r²SCAN": -0.05, "HSE06": -0.11, "PBEsol": -0.01}, {"member": "OEt (monomer)", "note": "1s of surface O bonded to Ti, and to Ti of the species; its own record has a doubt; its sort is unchecked against measurements", "r²SCAN": -0.28, "HSE06": -0.33, "PBEsol": -0.23}, {"member": "OMe (monomer)", "note": "1s of surface O bonded to 2 Ti, and to Ti of the species; its sort is unchecked against measurements", "r²SCAN": -0.38, "HSE06": -0.41, "PBEsol": -0.35}, {"member": "OiPr", "note": "1s of surface O bonded to Ti, and to Ti of the species; its sort is unchecked against measurements", "r²SCAN": -0.39, "HSE06": -0.46, "PBEsol": -0.35}]}, {"quantity": "N 1s binding energy from the clean face's vacuum level, in eV", "methods_and_checks": ["Plane-wave PAW DFT in VASP 6.6.1, as the difference of total energies with and without a core hole, corrected on a surface for the hole's periodic images. Each functional takes the same structure, which r²SCAN+rVV10 in our DFT code relaxed, mostly from a learned potential's proposal. Each element's binding energies are tied to one measured line, so the functionals' agreement on their size shows little, and it's their changes between members that test them. The runs have a frozen core, and on our test molecules r²SCAN's 2p shifts of Al, Si, P and S were on average 6 to 7% larger than all-electron PySCF's, by up to 0.6 eV, and some metals' were off by as large a share or more. A small shift whose initial- and final-state parts nearly cancel can be off by a larger one. A member with unlike atoms of an element gives the sort that its note names. Unless the quantity names an element, that atom can be of another element from one member to the next, as the one that binds comes first. Outside metals each face has its own zero, its vacuum level, so a change of binding energy between faces includes that of their potentials, and spectra wouldn't show it as it stands. Members can differ in their site and coverage, and their own records have the known errors."], "members": [{"member": "NEtMe", "note": "1s of N in C9H24N3Ti, bonded to 2 C and Ti; its sort is unchecked against measurements", "r²SCAN": 402.85, "HSE06": 402.87, "PBEsol": 403.0}, {"member": "NEt₂", "note": "1s of N in C12H30N3Ti, bonded to 2 C and Ti; its sort is unchecked against measurements", "r²SCAN": 402.65, "HSE06": 402.7, "PBEsol": 402.82}, {"member": "NMe₂", "note": "1s of N in C6H18N3Ti, bonded to 2 C and Ti; its sort is unchecked against measurements", "r²SCAN": 403.08, "HSE06": 403.12, "PBEsol": 403.23}], "agreement": {"margin": 0.1, "all methods": {"on_each_member's_sign": {"agree": 3, "disagree": 0}, "on_each_pair's_order": {"agree": 3, "disagree": 0}}, "HSE06 against r²SCAN": {"on_each_member's_sign": {"agree": 3, "disagree": 0}, "on_each_pair's_order": {"agree": 3, "disagree": 0}, "mean_difference": 0.0367, "mean_absolute_difference_as_percent_of_the_mean_size": 0.0, "mean_absolute_difference_in_changes_between_members_as_percent_of_their_mean_size": 7.0}, "PBEsol against r²SCAN": {"on_each_member's_sign": {"agree": 3, "disagree": 0}, "on_each_pair's_order": {"agree": 3, "disagree": 0}, "mean_difference": 0.157, "mean_absolute_difference_as_percent_of_the_mean_size": 0.0, "mean_absolute_difference_in_changes_between_members_as_percent_of_their_mean_size": 4.7}}}, {"quantity": "C 1s binding energy from the clean face's vacuum level, in eV", "methods_and_checks": ["Plane-wave PAW DFT in VASP 6.6.1, as the difference of total energies with and without a core hole, corrected on a surface for the hole's periodic images. Each functional takes the same structure, which r²SCAN+rVV10 in our DFT code relaxed, mostly from a learned potential's proposal. Each element's binding energies are tied to one measured line, so the functionals' agreement on their size shows little, and it's their changes between members that test them. The runs have a frozen core, and on our test molecules r²SCAN's 2p shifts of Al, Si, P and S were on average 6 to 7% larger than all-electron PySCF's, by up to 0.6 eV, and some metals' were off by as large a share or more. A small shift whose initial- and final-state parts nearly cancel can be off by a larger one. A member with unlike atoms of an element gives the sort that its note names. Unless the quantity names an element, that atom can be of another element from one member to the next, as the one that binds comes first. Outside metals each face has its own zero, its vacuum level, so a change of binding energy between faces includes that of their potentials, and spectra wouldn't show it as it stands. Members can differ in their site and coverage, and their own records have the known errors."], "members": [{"member": "NEtMe", "note": "1s of C in C9H24N3Ti, bonded to 2 H, N and C; its sort is unchecked against measurements", "r²SCAN": 290.63, "HSE06": 290.66, "PBEsol": 290.63}, {"member": "NEt₂", "note": "1s of C in C12H30N3Ti, bonded to 2 H, N and C; its sort is unchecked against measurements", "r²SCAN": 290.65, "HSE06": 290.69, "PBEsol": 290.65}, {"member": "NMe₂", "note": "1s of C in C6H18N3Ti, bonded to 3 H and N; its sort is unchecked against measurements", "r²SCAN": 290.63, "HSE06": 290.66, "PBEsol": 290.6}, {"member": "OEt (monomer)", "note": "1s of C in C6H15O3Ti, bonded to 2 H, O and C; its own record has a doubt; its sort is unchecked against measurements", "r²SCAN": 291.81, "HSE06": 291.87, "PBEsol": 291.78}, {"member": "OMe (monomer)", "note": "1s of C in C3H9O3Ti, bonded to 3 H and O; its sort is unchecked against measurements", "r²SCAN": 291.75, "HSE06": 291.82, "PBEsol": 291.62}, {"member": "OiPr", "note": "1s of C in C9H21O3Ti, bonded to H, O and 2 C; its sort is unchecked against measurements", "r²SCAN": 291.31, "HSE06": 291.39, "PBEsol": 291.31}], "agreement": {"margin": 0.1, "all methods": {"on_each_member's_sign": {"agree": 6, "disagree": 0}, "on_each_pair's_order": {"agree": 11, "disagree": 0, "too_close_to_tell": 4}}, "HSE06 against r²SCAN": {"on_each_member's_sign": {"agree": 6, "disagree": 0}, "on_each_pair's_order": {"agree": 11, "disagree": 0, "too_close_to_tell": 4}, "mean_difference": 0.0517, "mean_absolute_difference_as_percent_of_the_mean_size": 0.0, "mean_absolute_difference_in_changes_between_members_as_percent_of_their_mean_size": 3.9}, "PBEsol against r²SCAN": {"on_each_member's_sign": {"agree": 6, "disagree": 0}, "on_each_pair's_order": {"agree": 11, "disagree": 0, "too_close_to_tell": 4}, "mean_difference": -0.0317, "mean_absolute_difference_as_percent_of_the_mean_size": 0.0, "mean_absolute_difference_in_changes_between_members_as_percent_of_their_mean_size": 7.8}}}, {"quantity": "O 1s binding energy from the clean face's vacuum level, in eV", "methods_and_checks": ["Plane-wave PAW DFT in VASP 6.6.1, as the difference of total energies with and without a core hole, corrected on a surface for the hole's periodic images. Each functional takes the same structure, which r²SCAN+rVV10 in our DFT code relaxed, mostly from a learned potential's proposal. Each element's binding energies are tied to one measured line, so the functionals' agreement on their size shows little, and it's their changes between members that test them. The runs have a frozen core, and on our test molecules r²SCAN's 2p shifts of Al, Si, P and S were on average 6 to 7% larger than all-electron PySCF's, by up to 0.6 eV, and some metals' were off by as large a share or more. A small shift whose initial- and final-state parts nearly cancel can be off by a larger one. A member with unlike atoms of an element gives the sort that its note names. Unless the quantity names an element, that atom can be of another element from one member to the next, as the one that binds comes first. Outside metals each face has its own zero, its vacuum level, so a change of binding energy between faces includes that of their potentials, and spectra wouldn't show it as it stands. Members can differ in their site and coverage, and their own records have the known errors."], "members": [{"member": "OEt (monomer)", "note": "1s of O in C6H15O3Ti, bonded to C and Ti, and to Ti of the surface; its own record has a doubt; its sort is unchecked against measurements", "r²SCAN": 537.0, "HSE06": 537.08, "PBEsol": 537.05}, {"member": "OMe (monomer)", "note": "1s of O in C3H9O3Ti, bonded to C and Ti, and to Ti of the surface; its sort is unchecked against measurements", "r²SCAN": 537.2, "HSE06": 537.29, "PBEsol": 537.25}, {"member": "OiPr", "note": "1s of O in C9H21O3Ti, bonded to C and Ti; its sort is unchecked against measurements", "r²SCAN": 536.22, "HSE06": 536.23, "PBEsol": 536.33}], "agreement": {"margin": 0.1, "all methods": {"on_each_member's_sign": {"agree": 3, "disagree": 0}, "on_each_pair's_order": {"agree": 3, "disagree": 0}}, "HSE06 against r²SCAN": {"on_each_member's_sign": {"agree": 3, "disagree": 0}, "on_each_pair's_order": {"agree": 3, "disagree": 0}, "mean_difference": 0.06, "mean_absolute_difference_as_percent_of_the_mean_size": 0.0, "mean_absolute_difference_in_changes_between_members_as_percent_of_their_mean_size": 8.2}, "PBEsol against r²SCAN": {"on_each_member's_sign": {"agree": 3, "disagree": 0}, "on_each_pair's_order": {"agree": 3, "disagree": 0}, "mean_difference": 0.07, "mean_absolute_difference_as_percent_of_the_mean_size": 0.0, "mean_absolute_difference_in_changes_between_members_as_percent_of_their_mean_size": 6.1}}}]}